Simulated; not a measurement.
{"formula": "Ni2FeGe", "space_group": "P2_1/m", "property": "Bader charges", "method": {"name": "r²SCAN, with Bader's analysis of the density", "program": "our DFT code", "known_error": "In our tests on over 100 crystals, our DFT code's and VASP's mean charges of an element differed by 0.01 e in the median, and by about 0.3 e at most, in perchlorates, where our DFT code's match a calculation with all the electrons."}, "notes": ["Sites are numbered by element in the order of the structure's list, and are given only where an element's atoms differ by 0.05 e or more.", "A Bader charge is not an oxidation state: in a salt it's usually smaller, and in an alloy it also counts how the atoms share the space.", "Our own script averages the atoms' charges, and gives any maximum of the density on a bond between two like atoms of a non-metal or metalloid to those atoms.", "Electrons between the atoms, as in an electride, count as an atom's unless the density has a maximum there.", "The remaining notes are on the crystal's structure and ground state.", "r²SCAN puts the magnetic metals Cr, Fe and Co too low in energy beside many of their compounds, so one that has been made can seem unstable, most of all where that element is among its competing phases.", "r²SCAN can give a metal moments that are too large, or that the real one lacks, and can choose the wrong order."], "values": {"mean_charges_e": {"Ni": -0.15, "Fe": 0.35, "Ge": -0.05}, "charges_of_unlike_sites_e": {"Ni1": -0.19, "Ni2": -0.12}, "mean_basin_volumes_Å3": {"Ni": 11.1, "Fe": 10.6, "Ge": 13.4}}, "structure": {"cell": {"a": 4.429, "b": 4.111, "c": 5.063, "beta": 90.5}, "sites": [["Ni", "2e", 0.1561, 0.25, 0.2376], ["Ni", "2e", 0.6669, 0.25, 0.5009], ["Fe", "2e", 0.6565, 0.25, 0.9982], ["Ge", "2e", 0.1684, 0.25, 0.7257]], "relaxed_in": "r²SCAN", "starting_structure": "a calculated one from the Alexandria database"}, "ground_state": {"method": "r²SCAN", "program": "our DFT code", "energy_above_hull_meV_per_atom": 67, "magnetic_order": "antiferromagnetic"}, "notes_on_the_results": {"notes": ["The remaining notes are on the crystal's structure and ground state.", "Another structure of this formula, one built by analogy with a form of Co₂FeGe, in space group Fm-3m, lies 6 meV per atom below the crystal."]}, "run_times": {"this_property": ["Our DFT code, r²SCAN single point with Bader charges (16 atoms, 480 k-points, spin-polarised): 63 s on 16 vCPUs (AMD EPYC)."]}}